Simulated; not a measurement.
{"series": "The ions of Ta(OH)X, in the gas", "what_changes": "the ligand X", "about": "These values are gathered from the members' own records, and the series may have further members that aren't given here. A pair of members is compared in the methods that have both. The methods disagree on it if two put it in opposite orders, each by more than any stated margin, and it's otherwise too close to tell if one is within that margin. Signs are counted likewise. A percentage is null where the mean size is within the margin. Agreement between methods doesn't show that they're right.", "quantities": [{"quantity": "the vertical ionisation energy, in eV", "methods_and_checks": ["Single points in PySCF, in a triple-zeta basis with diffuse functions (quadruple zeta for CCSD(T)), on ωB97X-D3(BJ) structures, with a shared spin–orbit shift and, unless the value is vertical, zero-point energy. A member may never have been made. The check that follows covers only the members that are marked as within it. On 24 measured vertical ionisation energies of transition metals' compounds (d⁰ and d¹⁰ halides and oxides, metallocenes and two carbonyls), ωB97M-V is off by a mean of 0.22 eV (2.3%), which passes the limit of 5% that was set beforehand, as do its trends."], "members": [{"member": "TaF(OH) (X = F)", "note": "The methods disagree on the spin of TaF(OH): the doublet is lower in ωB97M-V, by up to 0.16 eV. The relaxed TaF(OH) is taken as the quartet in every method.", "ωB97M-V": 7.64, "PBE0-D3(BJ)": 7.77, "r²SCAN-D4": 7.72, "B2GP-PLYP-D3(BJ)": 7.58, "CCSD(T)": 7.65}, {"member": "TaCl(OH) (X = Cl)", "note": "The methods disagree on the spin of TaCl(OH): the doublet is lower in ωB97M-V, by up to 0.12 eV. The relaxed TaCl(OH) is taken as the quartet in every method.", "ωB97M-V": 7.54, "PBE0-D3(BJ)": 7.63, "r²SCAN-D4": 7.58, "B2GP-PLYP-D3(BJ)": 7.47, "CCSD(T)": 7.55}, {"member": "Ta(OH)2 (X = OH, hydroxo)", "note": "The methods disagree on the spin of Ta(OH)2: the quartet is lower in PBE0-D3(BJ), by up to 0.06 eV. The relaxed Ta(OH)2 is taken as the doublet in every method. In the reference determinant of B2GP-PLYP-D3(BJ), Ta(OH)2 is a mixture of spins (⟨S²⟩ is 1.27, against 0.75 for a pure doublet), which makes B2GP-PLYP-D3(BJ) less sure.", "ωB97M-V": 7.32, "PBE0-D3(BJ)": 7.09, "r²SCAN-D4": 7.11, "B2GP-PLYP-D3(BJ)": 7.09, "CCSD(T)": 7.2}], "agreement": {"margin": 0.05, "all methods": {"on_each_member's_sign": {"agree": 3, "disagree": 0}, "on_each_pair's_order": {"agree": 3, "disagree": 0}}, "PBE0-D3(BJ) against ωB97M-V": {"on_each_member's_sign": {"agree": 3, "disagree": 0}, "on_each_pair's_order": {"agree": 3, "disagree": 0}, "mean_difference": -0.00333, "mean_absolute_difference_as_percent_of_the_mean_size": 2.0, "mean_absolute_difference_in_changes_between_members_as_percent_of_their_mean_size": 112.5}, "r²SCAN-D4 against ωB97M-V": {"on_each_member's_sign": {"agree": 3, "disagree": 0}, "on_each_pair's_order": {"agree": 3, "disagree": 0}, "mean_difference": -0.03, "mean_absolute_difference_as_percent_of_the_mean_size": 1.5, "mean_absolute_difference_in_changes_between_members_as_percent_of_their_mean_size": 90.6}, "B2GP-PLYP-D3(BJ) against ωB97M-V": {"on_each_member's_sign": {"agree": 3, "disagree": 0}, "on_each_pair's_order": {"agree": 3, "disagree": 0}, "mean_difference": -0.12, "mean_absolute_difference_as_percent_of_the_mean_size": 1.6, "mean_absolute_difference_in_changes_between_members_as_percent_of_their_mean_size": 53.1}, "CCSD(T) against ωB97M-V": {"on_each_member's_sign": {"agree": 3, "disagree": 0}, "on_each_pair's_order": {"agree": 3, "disagree": 0}, "mean_difference": -0.0333, "mean_absolute_difference_as_percent_of_the_mean_size": 0.6, "mean_absolute_difference_in_changes_between_members_as_percent_of_their_mean_size": 40.6}}}, {"quantity": "the adiabatic ionisation energy, in eV", "methods_and_checks": ["Single points in PySCF, in a triple-zeta basis with diffuse functions (quadruple zeta for CCSD(T)), on ωB97X-D3(BJ) structures, with a shared spin–orbit shift and, unless the value is vertical, zero-point energy. A member may never have been made. Each ion has the lowest form that any start reached. Other isomers weren't searched for, and may lie lower. The check that follows covers only the members that are marked as within it. On 23 measured adiabatic ionisation energies of transition metals' compounds (small oxides, carbonyls, Cp compounds and three monofluorides), ωB97M-V is off by a mean of 0.22 eV (2.9%), which passes the limit of 5% that was set beforehand, as do its trends."], "members": [{"member": "TaF(OH) (X = F)", "note": "The methods disagree on the spin of TaF(OH): the doublet is lower in ωB97M-V, by up to 0.16 eV. The relaxed TaF(OH) is taken as the quartet in every method.", "ωB97M-V": 7.27, "PBE0-D3(BJ)": 7.37, "r²SCAN-D4": 7.31, "B2GP-PLYP-D3(BJ)": 7.29, "CCSD(T)": 7.39}, {"member": "TaCl(OH) (X = Cl)", "note": "The methods disagree on the spin of TaCl(OH): the doublet is lower in ωB97M-V, by up to 0.12 eV. The relaxed TaCl(OH) is taken as the quartet in every method.", "ωB97M-V": 7.2, "PBE0-D3(BJ)": 7.27, "r²SCAN-D4": 7.22, "B2GP-PLYP-D3(BJ)": 7.21, "CCSD(T)": 7.32}, {"member": "Ta(OH)2 (X = OH, hydroxo)", "note": "The methods disagree on the spin of Ta(OH)2: the quartet is lower in PBE0-D3(BJ), by up to 0.06 eV. The relaxed Ta(OH)2 is taken as the doublet in every method. In the reference determinant of B2GP-PLYP-D3(BJ), Ta(OH)2 is a mixture of spins (⟨S²⟩ is 1.27, against 0.75 for a pure doublet), which makes B2GP-PLYP-D3(BJ) less sure. Its own record has more doubts.", "ωB97M-V": 7.09, "PBE0-D3(BJ)": 6.86, "r²SCAN-D4": 6.88, "B2GP-PLYP-D3(BJ)": 6.93, "CCSD(T)": 7.08}], "agreement": {"margin": 0.05, "all methods": {"on_each_member's_sign": {"agree": 3, "disagree": 0}, "on_each_pair's_order": {"agree": 3, "disagree": 0}}, "PBE0-D3(BJ) against ωB97M-V": {"on_each_member's_sign": {"agree": 3, "disagree": 0}, "on_each_pair's_order": {"agree": 3, "disagree": 0}, "mean_difference": -0.02, "mean_absolute_difference_as_percent_of_the_mean_size": 1.9, "mean_absolute_difference_in_changes_between_members_as_percent_of_their_mean_size": 183.3}, "r²SCAN-D4 against ωB97M-V": {"on_each_member's_sign": {"agree": 3, "disagree": 0}, "on_each_pair's_order": {"agree": 3, "disagree": 0}, "mean_difference": -0.05, "mean_absolute_difference_as_percent_of_the_mean_size": 1.3, "mean_absolute_difference_in_changes_between_members_as_percent_of_their_mean_size": 138.9}, "B2GP-PLYP-D3(BJ) against ωB97M-V": {"on_each_member's_sign": {"agree": 3, "disagree": 0}, "on_each_pair's_order": {"agree": 3, "disagree": 0}, "mean_difference": -0.0433, "mean_absolute_difference_as_percent_of_the_mean_size": 0.9, "mean_absolute_difference_in_changes_between_members_as_percent_of_their_mean_size": 100.0}, "CCSD(T) against ωB97M-V": {"on_each_member's_sign": {"agree": 3, "disagree": 0}, "on_each_pair's_order": {"agree": 3, "disagree": 0}, "mean_difference": 0.0767, "mean_absolute_difference_as_percent_of_the_mean_size": 1.2, "mean_absolute_difference_in_changes_between_members_as_percent_of_their_mean_size": 72.2}}}, {"quantity": "the adiabatic electron affinity, in eV", "methods_and_checks": ["Single points in PySCF, in a triple-zeta basis with diffuse functions (quadruple zeta for CCSD(T)), on ωB97X-D3(BJ) structures, with a shared spin–orbit shift and, unless the value is vertical, zero-point energy. A member may never have been made. Each ion has the lowest form that any start reached. Other isomers weren't searched for, and may lie lower. The check that follows covers only the members that are marked as within it. On 36 measured adiabatic electron affinities of transition metals' compounds (mostly oxides and carbonyls, with only two halides), ωB97M-V is off by a mean of 0.20 eV (9.8%), which passes the limit of 12% that was set beforehand, as do its trends."], "members": [{"member": "TaF(OH) (X = F)", "note": "The methods disagree on the spin of TaF(OH): the doublet is lower in ωB97M-V, by up to 0.16 eV. The relaxed TaF(OH) is taken as the quartet in every method. The methods disagree on the spin of TaF(OH)⁻: the singlet is lower in r²SCAN-D4, by up to 0.08 eV. The relaxed TaF(OH)⁻ is taken as the triplet in every method.", "ωB97M-V": 1.14, "PBE0-D3(BJ)": 0.84, "r²SCAN-D4": 0.72, "B2GP-PLYP-D3(BJ)": 1.0, "CCSD(T)": 1.09}, {"member": "TaCl(OH) (X = Cl)", "note": "The methods disagree on the spin of TaCl(OH): the doublet is lower in ωB97M-V, by up to 0.12 eV. The relaxed TaCl(OH) is taken as the quartet in every method. The methods disagree on the spin of TaCl(OH)⁻: the singlet is lower in r²SCAN-D4, by up to 0.09 eV. The relaxed TaCl(OH)⁻ is taken as the triplet in every method.", "ωB97M-V": 1.23, "PBE0-D3(BJ)": 0.92, "r²SCAN-D4": 0.78, "B2GP-PLYP-D3(BJ)": 1.1, "CCSD(T)": 1.18}, {"member": "Ta(OH)2 (X = OH, hydroxo)", "note": "The methods disagree on the spin of Ta(OH)2: the quartet is lower in PBE0-D3(BJ), by up to 0.06 eV. The relaxed Ta(OH)2 is taken as the doublet in every method. In the reference determinant of B2GP-PLYP-D3(BJ), Ta(OH)2 is a mixture of spins (⟨S²⟩ is 1.27, against 0.75 for a pure doublet), which makes B2GP-PLYP-D3(BJ) less sure. Its own record has more doubts.", "ωB97M-V": 0.37, "PBE0-D3(BJ)": 0.44, "r²SCAN-D4": 0.28, "B2GP-PLYP-D3(BJ)": 0.38, "CCSD(T)": 0.48}], "agreement": {"margin": 0.05, "all methods": {"on_each_member's_sign": {"agree": 3, "disagree": 0}, "on_each_pair's_order": {"agree": 3, "disagree": 0}}, "PBE0-D3(BJ) against ωB97M-V": {"on_each_member's_sign": {"agree": 3, "disagree": 0}, "on_each_pair's_order": {"agree": 3, "disagree": 0}, "mean_difference": -0.18, "mean_absolute_difference_as_percent_of_the_mean_size": 24.8, "mean_absolute_difference_in_changes_between_members_as_percent_of_their_mean_size": 44.2}, "r²SCAN-D4 against ωB97M-V": {"on_each_member's_sign": {"agree": 3, "disagree": 0}, "on_each_pair's_order": {"agree": 3, "disagree": 0}, "mean_difference": -0.32, "mean_absolute_difference_as_percent_of_the_mean_size": 35.0, "mean_absolute_difference_in_changes_between_members_as_percent_of_their_mean_size": 41.9}, "B2GP-PLYP-D3(BJ) against ωB97M-V": {"on_each_member's_sign": {"agree": 3, "disagree": 0}, "on_each_pair's_order": {"agree": 3, "disagree": 0}, "mean_difference": -0.0867, "mean_absolute_difference_as_percent_of_the_mean_size": 10.2, "mean_absolute_difference_in_changes_between_members_as_percent_of_their_mean_size": 17.4}, "CCSD(T) against ωB97M-V": {"on_each_member's_sign": {"agree": 3, "disagree": 0}, "on_each_pair's_order": {"agree": 3, "disagree": 0}, "mean_difference": 0.00333, "mean_absolute_difference_as_percent_of_the_mean_size": 7.7, "mean_absolute_difference_in_changes_between_members_as_percent_of_their_mean_size": 18.6}}}, {"quantity": "the peak of the total cross section for ionisation by electrons, in Å²", "methods_and_checks": ["The binary-encounter-Bethe (BEB) model, on PySCF's Hartree–Fock orbitals with its threshold moved to DFT's ionisation energy, or on G₀W₀'s levels from ωB97X-D3(BJ). Both have core potentials beyond Ne. On 1 measured peak cross section of a transition metal's compound, BEB on Hartree–Fock's levels is off by 0.30 Å² (2.0%), but that is too few to judge."], "members": [{"member": "TaF(OH) (X = F)", "note": "The methods disagree on the spin of TaF(OH): the doublet is lower in ωB97M-V, by up to 0.16 eV. The relaxed TaF(OH) is taken as the quartet in every method.", "BEB on Hartree–Fock's levels": 8.05, "BEB on G₀W₀'s levels": 9.07}, {"member": "TaCl(OH) (X = Cl)", "note": "The methods disagree on the spin of TaCl(OH): the doublet is lower in ωB97M-V, by up to 0.12 eV. The relaxed TaCl(OH) is taken as the quartet in every method.", "BEB on Hartree–Fock's levels": 10.5, "BEB on G₀W₀'s levels": 11.6}, {"member": "Ta(OH)2 (X = OH, hydroxo)", "note": "The methods disagree on the spin of Ta(OH)2: the quartet is lower in PBE0-D3(BJ), by up to 0.06 eV. The relaxed Ta(OH)2 is taken as the doublet in every method. In the reference determinant of B2GP-PLYP-D3(BJ), Ta(OH)2 is a mixture of spins (⟨S²⟩ is 1.27, against 0.75 for a pure doublet), which makes B2GP-PLYP-D3(BJ) less sure.", "BEB on Hartree–Fock's levels": 8.96, "BEB on G₀W₀'s levels": 10.5}], "agreement": {"BEB on G₀W₀'s levels against BEB on Hartree–Fock's levels": {"on_each_member's_sign": {"agree": 3, "disagree": 0}, "on_each_pair's_order": {"agree": 3, "disagree": 0}, "mean_difference": 1.22, "mean_absolute_difference_as_percent_of_the_mean_size": 13.3, "mean_absolute_difference_in_changes_between_members_as_percent_of_their_mean_size": 21.2}}}, {"quantity": "the mean static electronic polarisability, in Å³", "methods_and_checks": ["ωB97M-V without its VV10 term, in PySCF, with all electrons in x2c-TZVPPall and diffuse functions. The polarisability is the electronic part alone, from the dipole in small static fields. The check that follows covers only the members that are marked as within it. On 16 measured polarisabilities (of hydrides, halides, three metallocenes and OsO4), ωB97M-V is off by a mean of 0.31 Å³ (3.6%), which passes the limit of 6% that was set beforehand, as do its trends."], "members": [{"member": "TaF(OH) (X = F)", "note": "The methods disagree on the spin of TaF(OH): the doublet is lower in ωB97M-V, by up to 0.16 eV. The relaxed TaF(OH) is taken as the quartet in every method.", "ωB97M-V": 8.53}, {"member": "TaCl(OH) (X = Cl)", "note": "The methods disagree on the spin of TaCl(OH): the doublet is lower in ωB97M-V, by up to 0.12 eV. The relaxed TaCl(OH) is taken as the quartet in every method.", "ωB97M-V": 10.2}, {"member": "Ta(OH)2 (X = OH, hydroxo)", "note": "The methods disagree on the spin of Ta(OH)2: the quartet is lower in PBE0-D3(BJ), by up to 0.06 eV. The relaxed Ta(OH)2 is taken as the doublet in every method. In the reference determinant of B2GP-PLYP-D3(BJ), Ta(OH)2 is a mixture of spins (⟨S²⟩ is 1.27, against 0.75 for a pure doublet), which makes B2GP-PLYP-D3(BJ) less sure.", "ωB97M-V": 10.2}]}]}